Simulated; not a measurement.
{"formula": "Cs2Th2SnTe6", "space_group": "C2/m", "property": "Mössbauer parameters", "of": {"nucleus": "119Sn"}, "method": {"name": "r²SCAN+rVV10", "program": "dft", "known_error": "In our tests its isomer shifts missed 27 measured ones by 0.12 mm/s on average, and its splittings were typically a quarter off, and too large for tin(II)."}, "notes": ["The parameters are for atoms at rest. Velocities are for the γ ray of 23.87 keV. The splitting has the sign of eQVzz, for the excited level's tabulated quadrupole moment Q of −132 mb (Stone, IAEA, INDC(NDS)-0833, 2021).", "The isomer shift is against CaSnO₃ or SnO₂, from the density at the nucleus by a straight line that is fitted to the measured shifts of 27 sites. How well it ranks similar crystals hasn't been tested.", "Spin–orbit coupling is left out, which can move the gradients at and beside Th, Sn and Te. In our tests it moved some heavy elements' by next to nothing, and Bi's in Bi₂Se₃ by over half.", "The remaining notes are on the crystal's structure and ground state.", "The gap in r²SCAN+rVV10 is typically 20 to 30% too narrow, by our tests."], "structure": {"cell": {"a": 7.929, "b": 13.716, "c": 9.332, "beta": 105.98}, "sites": [["Cs", "4g", 0, 0.163, 0], ["Th", "4h", 0, 0.333, 0.5], ["Sn", "2c", 0, 0, 0.5], ["Te", "4i", 0.2792, 0, 0.3066], ["Te", "8j", 0.2334, 0.1692, 0.6933]], "relaxed_in": "r²SCAN+rVV10", "starting_structure": "a calculated one from the Alexandria database"}, "values": {"sites": {"Sn": {"isomer_shift_mm_per_s": 3.74, "quadrupole_splitting_mm_per_s": 0.23, "Vzz_1e21_V_per_m2": -2.8, "asymmetry": 0.24, "Vzz_axis": "at 61° to its shortest bond (to Te)"}}}, "ground_state": {"method": "r²SCAN+rVV10", "program": "dft", "energy_above_hull_meV_per_atom": 14, "magnetic_order": "none"}, "notes_on_the_results": {"notes": ["By Löwdin's projections, Sn's valence shell holds 1.92 s and 1.83 p electrons, of which the p orbital along the axis of Vzz holds 0.63 electrons, and the two across it 0.60 each on average. These counts move charge from anions to cations, so they compare only between sites with like neighbours, and to about 0.03 electron. In our tests an imbalance of under 0.2 electron followed the gradient poorly. In a few test crystals an s electron was worth about +3.6 mm/s of shift, and a p electron −0.4."]}, "run_times": {"this_property": ["r²SCAN+rVV10 single point with electric field gradients (11 atoms, 96 k-points): 22 s on 16 vCPUs (Intel Xeon).", "r²SCAN+rVV10 single point (11 atoms, 96 k-points): 20 s on 16 vCPUs (Intel Xeon).", "Together these used 11 vCPU-minutes."]}}